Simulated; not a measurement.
{"formula": "In2V2O7", "space_group": "Cm", "property": "orbital make-up of the electronic states", "method": {"name": "r²SCAN+U (U = 1 eV on V), with Löwdin's projections of the states", "program": "our DFT code", "known_error": "In our tests on eleven compounds of Cr to Ni, VASP's U, which acts on other orbitals than our DFT code's, gave the d states 1 to 9 points more of the valence edge, in one made the lowest empty state another band's, and moved the d states' centre up by up to 0.4 eV and the anion's p down by up to 0.6 in the five where those were compared, while another choice of orbitals often changes a share by 10 to 60% of itself."}, "notes": ["Our DFT code projects the states on free atoms' orbitals, made orthogonal by Löwdin's method, and our own script averages over energy, so counts and shares are approximate.", "A shell's centre is the mean energy of the middle 80% of its filled states, over all its element's atoms, and its marks are the means around their 10% and 90% points. Its count includes its share of the bonds, so a formally empty shell has one too.", "What a shell has below the lowest energy that is counted, as in the 2s bands of N, O and F, is left out, so its count can be short.", "Energies are from the valence-band top, and states are counted down to −12 eV, or −17 for In 5s. A shell may have gaps between its marks, so its centre is a mean and needn't be a level. Weight in a distant band can pull a mark far out, and the centre too.", "The U lowers the filled states of the shell that it acts on and raises the empty ones, so these figures depend on its size.", "The shares of the highest filled and the lowest empty state are means over any states that are degenerate with them. Those within 0.3 eV can differ, since a flatter band nearby can outweigh that state.", "The rest of the states lies in shells that aren't named, such as most elements' outer s, or in no orbital, as between the atoms. Most metals' empty p shells aren't projected on, so their neighbours' counts and shares take in part of that weight.", "These states are calculated without spin–orbit coupling, which would split In 5p.", "The remaining notes are on the crystal's structure and ground state.", "The crystal's structure is within 0.1 Å of space group C2/m.", "r²SCAN+U can choose the wrong magnetic order, or give one to a crystal that really has none.", "A U can give moments to a compound with one d electron that really has none, as it does the metal SrVO₃, and VO₂, whose ions really pair.", "With a U, an order of the d orbitals can distort a crystal far more than it really does."], "caution": "The crystal's structure or ground state is in some doubt; see the notes after the results.", "values": {"filled_shells": {"In 5s": {"electrons_per_atom": 0.5, "centre_eV": -6.97, "lower_mark_eV": -7.6, "upper_mark_eV": -3.7}, "In 5p": {"electrons_per_atom": 0.7, "centre_eV": -5.4, "lower_mark_eV": -6.4, "upper_mark_eV": -3.5}, "V 3d": {"electrons_per_atom": 3.0, "centre_eV": -4.02, "lower_mark_eV": -6.5, "upper_mark_eV": -0.2}, "O 2p": {"electrons_per_atom": 4.9, "centre_eV": -4.46, "lower_mark_eV": -6.6, "upper_mark_eV": -2.9}}, "shares_within_0.3_eV_of_the_valence_band_top_percent": {"V 3d": 76, "O 2p": 20, "In 5p": 1, "In 5s": 1, "the rest": 2}, "shares_within_0.3_eV_of_the_conduction_band_bottom_percent": {"V 3d": 65, "O 2p": 26, "In 5s": 4, "In 5p": 2, "the rest": 3}, "shares_of_the_highest_filled_state_percent": {"V 3d": 72, "O 2p": 25, "In 5p": 1, "the rest": 2}, "shares_of_the_lowest_empty_state_percent": {"V 3d": 65, "O 2p": 25, "In 5s": 8, "In 5p": 1, "the rest": 2}, "other_spins_edge_below_the_valence_band_top_eV": 2.43, "other_spins_edge_above_the_conduction_band_bottom_eV": 0.9, "top_and_bottom_have_opposite_spins": false}, "structure": {"cell": {"a": 6.355, "b": 9.128, "c": 5.142, "beta": 100.13}, "sites": [["In", "4b", 0, 0.187, 0], ["V", "2a", 0.2478, 0, 0.6016], ["V", "2a", 0.7478, 0, 0.397], ["O", "2a", 0.0725, 0, 0.2741], ["O", "2a", 0.5008, 0, 0.5006], ["O", "2a", 0.9277, 0, 0.7229], ["O", "4b", 0.2301, 0.3325, 0.2127], ["O", "4b", 0.2712, 0.1662, 0.7982]], "relaxed_in": "r²SCAN+U (U = 1 eV on V)", "starting_structure": "a calculated one from the Alexandria database"}, "ground_state": {"method": "r²SCAN+U", "program": "our DFT code", "energy_above_hull_meV_per_atom": 26, "magnetic_order": "ferromagnetic", "kind_of_order_is_decided_in_this_method": false}, "notes_on_the_results": {"notes": ["The remaining notes are on the crystal's structure and ground state.", "The crystal's relaxation began in space group C2/m with 11 atoms in the primitive cell, and didn't keep that symmetry.", "The magnetic order is undecided, since the lowest states are too close to rank with confidence.", "The gap depends on the order: in r²SCAN+U and on the same k-points, another state, with opposed spins and no net moment, has a gap that is 0.28 eV wider.", "The electrons with a U may settle in several states, and this is the lowest that a search found in this cell."]}, "run_times": {"this_property": ["Our DFT code, r²SCAN+U single point with density of states (11 atoms, 6×6×6 k-mesh, 11×11×11 k-mesh for the density of states, spin-polarised): 89 s on 16 vCPUs (AMD EPYC)."]}}